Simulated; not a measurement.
{"formula": "Ca5Zn2", "space_group": "C2/c", "property": "magnetic moments under pressure", "method": {"name": "r²SCAN, from cells of slightly less and more volume with the shape and atoms relaxed, at 0 K", "program": "dft", "known_error": "In our tests of r²SCAN on three strongly magnetic metals, the net moment's fall with pressure was within 12% of the measured one in two of them, but three times too small in YFe₂, and in 29 crystals whose d ln m/d ln V was 1 or more, another meta-GGA found no magnetic order in half, and typically differed by a factor of two in the rest."}, "caution": "The crystal's structure or ground state is in some doubt; see the notes after the results.", "structure": {"cell": {"a": 17.317, "b": 6.936, "c": 7.834, "beta": 97.58}, "sites": [["Ca", "4e", 0, 0.0803, 0.25], ["Ca", "8f", 0.0908, 0.3894, 0.9232], ["Ca", "8f", 0.2188, 0.0845, 0.3115], ["Zn", "8f", 0.1103, 0.2037, 0.5786]], "relaxed_in": "r²SCAN", "starting_structure": "a calculated one from the Alexandria database"}, "values": {"log_moment_slope_with_log_volume": -1.18, "hydrostatic_bulk_modulus_GPa": 24.4}, "ground_state": {"method": "r²SCAN", "program": "dft", "energy_above_hull_meV_per_atom": 10, "magnetic_order": "ferromagnetic", "kind_of_order_is_decided_in_this_method": false}, "notes_on_the_results": {"notes": ["With 2% less and more volume (steps of 0.02 in ln V), and the shape and atoms relaxed, in the same magnetic order, the pressure changes by +0.51 and −0.47 GPa, which is a bulk modulus of 24.4 GPa. Each 1% of volume changes a by 0.37%, b by 0.33% and c by 0.31%, and the angles too.", "The integral of the spin density's size, which is 0.16 μB per atom, changes by +2.60% when squeezed and by −2.12% when stretched, so d ln m/d ln V is −1.18. The net moment changes by +0.030 and −0.024 μB per formula unit.", "The remaining notes are on the crystal's structure and ground state.", "The magnetic order is undecided, since a rougher run with opposed spins, which are slight within the atomic spheres, ended near or below parallel spins and wasn't followed up. DFT often gives a metal weak moments that the real one lacks, so this one's may not be real."]}, "run_times": {"this_property": ["r²SCAN relaxation in a fixed cell, 9 runs (14 atoms, 192 k-points, spin-polarised): from 2.1 min (2 steps) to 5.2 min (3 steps) on 16 vCPUs, summing to 29 min."]}}